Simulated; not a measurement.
{"formula": "SnTeSe4", "space_group": "P2/m", "property": "band gap", "method": {"name": "HSE06, without phonons or spin–orbit coupling, but for the values that name the coupling", "program": "dft"}, "notes": ["The change that spin–orbit coupling makes to the gap is from HSE06 made self-consistent with it.", "Coordinates of k are in the reciprocal axes of the conventional cell."], "caution": "The crystal's structure or ground state is in some doubt; see the notes after the results.", "values": {"band_gap_eV": 0.22, "gap_type": "indirect", "valence_top_at": "zone-boundary point k = (0, 0.5, 0)", "conduction_bottom_at": "zone-boundary point k = (0.5, 0.5, −0.5)", "least_direct_gap_eV": 1.04, "least_direct_gap_at": "zone-boundary point k = (0.5, 0, 0)", "band_gap_with_spin_orbit_eV": 0.22, "least_direct_gap_with_spin_orbit_eV": 0.97}, "structure": {"cell": {"a": 6.713, "b": 3.881, "c": 6.655, "beta": 109.32}, "sites": [["Sn", "1a", 0, 0, 0], ["Te", "1e", 0.5, 0.5, 0], ["Se", "2m", 0.2383, 0, 0.7379], ["Se", "2n", 0.2399, 0.5, 0.2545]], "relaxed_in": "r²SCAN+rVV10", "starting_structure": "a calculated one from the Alexandria database"}, "ground_state": {"method": "r²SCAN+rVV10", "program": "dft", "energy_above_hull_meV_per_atom": 19, "band_gap_eV": 0.0, "band_gap_with_spin_orbit_eV": 0.0, "magnetic_order": "none"}, "notes_on_the_results": {"notes": ["The remaining notes are on the crystal's structure and ground state.", "The ground state's bands, in r²SCAN+rVV10, touch or overlap only slightly, and that functional can close a real gap."], "on_the_method": {"known_error": "In our tests on 27 semiconductors to which it gave under 1 eV, HSE06 missed the measured gap by 0.2 eV on average."}}, "run_times": {"this_property": ["HSE06 single point with band energies, 2 runs (6 atoms): 21 s (80 k-points, bands at 4 k-points) and 28 s (96 k-points, bands at 2 k-points) on 16 vCPUs (AMD EPYC).", "HSE06+SOC single point with band energies, 2 runs (6 atoms, 80 k-points): 2.4 min (bands at 2 k-points) and 6.3 min (bands at 5 k-points) on 16 vCPUs (AMD EPYC).", "Together these used 2.6 vCPU-hours."]}}